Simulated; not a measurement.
{"formula": "C16H8F4N2S2", "space_group": "P2_1/c", "property": "refractive index and optical absorption", "method": {"name": "r²SCAN+rVV10 by independent particles, moved to HSE06's gap, without excitons, local fields, phonons or spin–orbit coupling", "program": "dft", "known_error": "In our tests on three crystals of molecules or rare-gas atoms the refractive index was 6 to 9% too high, partly because their relaxed cells are denser than the measured ones."}, "notes": ["Local fields, which are strong in a molecule or a molecular ion, would lower the index most along its bonds, and can halve the birefringence.", "The onsets rest on HSE06's gap, which is too narrow in such crystals, and leave out excitons, which lower a real edge and so take back much of that error, or reverse it. In our two tests, that gap lay 0.3 and 0.4 eV above the measured edge of absorption.", "Coordinates of k are in the reciprocal axes of the conventional cell.", "The remaining notes are on the crystal's structure and ground state.", "In a crystal of molecules, the gap in r²SCAN+rVV10 was typically 35 to 45% narrower than by G₀W₀ in our tests."], "values": {"refractive_index_at_long_wavelengths": 1.85, "electronic_permittivity": 3.42, "refractive_index_at_589_nm": 1.91, "refractive_index_at_589_nm_by_polarisation": {"along b": 1.85, "at 18° from a": 1.9, "at 16° from c": 1.99}, "birefringence_at_long_wavelengths": 0.123, "birefringence_at_589_nm": 0.14, "abbe_number": 17, "onset_of_direct_absorption_at_1_per_μm_eV": 3.93, "onset_above_band_gap_eV": 0.12, "onset_of_direct_absorption_at_10_per_μm_eV": 3.94, "direct_absorption_at_589_nm_per_μm": 0, "efficiency_of_an_ideal_solar_cell_0.5_μm_thick_by_direct_absorption_percent": 0.1}, "structure": {"cell": {"a": 5.6, "b": 7.469, "c": 16.938, "beta": 92.32}, "sites": [["C", "4e", 0.0177, 0.0283, 0.3448], ["C", "4e", 0.0308, 0.0474, 0.7287], ["C", "4e", 0.1619, 0.6306, 0.1224], ["C", "4e", 0.2504, 0.0145, 0.7674], ["C", "4e", 0.3259, 0.6333, 0.5126], ["C", "4e", 0.3352, 0.0234, 0.057], ["C", "4e", 0.4118, 0.5953, 0.2305], ["C", "4e", 0.495, 0.6538, 0.4552], ["H", "4e", 0.1026, 0.6293, 0.7442], ["H", "4e", 0.1883, 0.01, 0.3761], ["H", "4e", 0.2959, 0.0734, 0.8245], ["H", "4e", 0.4173, 0.1289, 0.2407], ["N", "4e", 0.3707, 0.6665, 0.1586], ["S", "4e", 0.1014, 0.7069, 0.0242], ["F", "4e", 0.1747, 0.0522, 0.1117], ["F", "4e", 0.5, 0.6978, 0.9114]], "relaxed_in": "r²SCAN+rVV10", "starting_structure": "a measured one from the Crystallography Open Database"}, "ground_state": {"method": "r²SCAN+rVV10", "program": "dft", "energy_above_hull_meV_per_atom": 362, "magnetic_order": "none"}, "notes_on_the_results": {"notes": ["Every transition is moved up by 0.72 eV, which makes the least direct gap 3.93 eV, as in HSE06. The band gap in HSE06 is 3.81 eV, and without phonons nothing is absorbed between the two.", "The transition across r²SCAN+rVV10's least direct gap, at a point near k = (0.5, 0.41, 0), is weak: its Kane energy 2|p|²/m is 0.99 eV, as a mean over polarisations. That is summed over the 2 transitions within about 0.03 eV of the lowest. The first transition at that point whose mean Kane energy is 1 eV or more lies 0.05 eV higher. But absorption is strong just above that gap, so the transition across the least direct gap doesn't describe the edge.", "Some polarisation reaches 1 per μm at 3.93 eV, and at 4.05 eV all of them do, a spread of 0.12 eV. The first polarisation lies at 34° from a and the last at 45° from c, 81° apart.", "Up to 11 eV, the mean ε₂, smoothed by 0.1 eV, has 5 peaks, of which the lowest in energy and the most prominent are 2.6 at 4.1 eV, 4.0 at 4.8 eV, 4.2 at 6.4 eV and 4.1 at 6.8 eV.", "The remaining notes are on the crystal's structure and ground state.", "Its volume ends 7% smaller than in the measured structure from which it began. The calculation leaves out thermal and zero-point expansion."]}, "run_times": {"this_property": ["HSE06 single point with band energies (64 atoms, 8 k-points, bands at 5 k-points): 43 s on 32 vCPUs (Intel Xeon).", "r²SCAN+rVV10 single point with independent-particle optics (64 atoms, 24 k-points, 12-point k-mesh for the optics, 286 bands, k·p interpolation between the k-points): 63 s on 16 vCPUs (Intel Xeon).", "r²SCAN+rVV10 single point with independent-particle optics (64 atoms, 24 k-points, 1 k-point for the optics, 92 empty bands): 53 s on 16 vCPUs (Intel Xeon).", "Together these used 54 vCPU-minutes."]}}